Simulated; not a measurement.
{"formula": "Na2H2Se", "space_group": "C2/c", "property": "relaxed structure and formation energy", "method": {"name": "r²SCAN", "program": "dft", "known_error": "On compounds other than oxides and halides in our tests, it missed measured formation enthalpies by 0.06 eV per atom and volumes by 1.6% on average. Its competing phases and elements may have used any of our builds. Put on one zero, their energies agreed within 0.13 meV per atom in nine of ten, but about one magnetic run in fifty ended in another state."}, "notes": ["A learned potential took the relaxation's first steps, and DFT finished it. No distortion of lower symmetry was looked for, except any that an order of spins or orbitals brings, so the crystal may be unstable against one.", "The hull is built from a list of measured and predicted phases of these elements, in the same method. Most of those were relaxed by a learned potential and then loosely by DFT, which in a few left the potential's cell as it was.", "The formation energy leaves out zero-point energy, which matters with so much hydrogen.", "The formation energy is relative to bcc Na, H₂ molecules and trigonal Se.", "Our list of phases has no other structure of this formula, so none was compared.", "The gap in r²SCAN is typically 20 to 30% too narrow, by our tests."], "structure": {"cell": {"a": 8.546, "b": 4.845, "c": 8.452, "beta": 110.63}, "sites": [["Na", "8f", 0.1263, 0.2372, 0.1264], ["H", "8f", 0.219, 0.304, 0.4765], ["Se", "4e", 0, 0.7324, 0.25]], "relaxed_in": "r²SCAN", "before_relaxation": {"source": "a calculated one from the Alexandria database", "space_group": "C2/c", "cell": {"a": 8.593, "b": 4.856, "c": 8.49, "beta": 110.65}, "sites": [["Na", "8f", 0.1269, 0.236, 0.1264], ["H", "8f", 0.218, 0.3034, 0.4759], ["Se", "4e", 0, 0.7305, 0.25]]}}, "values": {"formation_energy_eV_per_atom": -0.726, "energy_above_hull_meV_per_atom": 33, "cohesive_energy_eV_per_atom": 2.6, "band_gap_eV": 3.83, "gap_is_direct": false, "least_direct_gap_eV": 3.95, "density_g_per_cm3": 2.57, "volume_Å3_per_atom": 16.38, "magnetic_order": "none", "dimensions_of_bonding": 3, "is_polar": false, "nearest_neighbours_Å": {"H–H": 0.75, "Na–H": 2.78, "Na–Se": 2.97}, "neighbours": {"Na": "4 H at 2.78 to 2.81 Å and 4 Se at 2.97 to 3.01 Å [NaH₄Se₄ cube]", "H": "1 H at 0.75 Å and 4 Na at 2.78 to 2.81 Å", "Se": "8 Na at 2.97 to 3.01 Å"}, "shortest_distances_of_other_pairs_Å": {"Na–Na": 3.36}, "lowest_mixture_of_other_formulas": [{"formula": "Na2Se", "space_group": "Fm-3m", "share_of_atoms": 0.6, "formation_energy_eV_per_atom": -1.266, "structure_is_from": "the Materials Project"}, {"formula": "H2", "share_of_atoms": 0.4}], "energy_above_that_mixture_meV_per_atom": 33}, "notes_on_the_results": {"notes": ["Through its 4 H and 4 Se, Na shares faces with 5 Na, edges with 5 Na, and corners with 12 Na.", "The relaxed crystal is itself among the listed phases, one from Alexandria.", "No moments survive from a start with parallel spins.", "The band gap is indirect, from Γ to the zone-boundary point k = (1, 0, 0). The least direct gap lies at Γ. Here k is in the reciprocal axes of the conventional cell."]}, "run_times": {"relaxation_and_ground_state": ["The learned potential PET-MAD, first guess at the structure, which DFT may not use (10 atoms): 12 s on 4 vCPUs (AMD EPYC).", "r²SCAN single point (10 atoms, 64 k-points, spin-polarised): 11 s on 4 vCPUs (Intel Xeon).", "r²SCAN relaxation (10 atoms, 64 k-points, 6 steps): 13 s on 4 vCPUs (Intel Xeon).", "r²SCAN relaxation (10 atoms, 240 k-points, 2 steps): 6 s on 16 vCPUs (Intel Xeon).", "r²SCAN single point with band energies, 2 runs (10 atoms, 64 k-points): 7 s (bands at 10 k-points) and 11 s (bands at 102 k-points) on 4 vCPUs (Intel Xeon).", "Together these used 5.2 vCPU-minutes."]}}